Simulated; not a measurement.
{"subject": "Diffusion of Te along the coincidence interface of Ru(0001) with Ti-terminated TiN(111)", "series": ["Solutes and the host's own atoms diffusing along the coincidence interface of Ru(0001) with Ti-terminated TiN(111), in which the moving element changes", "Diffusion of Te along interfaces of Ru (hcp), in which the liner or cap changes"], "method": "Plane-wave PAW r²SCAN, at a cutoff of 510 eV, with no spin–orbit coupling, zero-point energy, tunnelling or entropy. The periodic cell has 187 sites and one defect, 10.8 Å from its images. Its size is fixed, as are the atoms at its second interface, 12.9 Å away through the Ru and 9.5 Å on the other side. The perfect crystal's cell has 96 sites, and meshes that are about as dense. A learned potential proposed the defect's forms and the hops between them, some of several atoms at once, from 4.5 Å into the Ru, where heights are negative, to 1.0 Å beyond the interface. The guest wasn't tried on the sites of the TiN or inside that, where it may lie lower. An optimiser of ours then relaxed on r²SCAN's forces the forms that might be lowest, and the forms and saddles of the lowest routes, aiming at 0.03 eV/Å, on 4 k-points and with a Gaussian smearing of 0.25 eV. Those runs had no spin. It passed by those of the host's hops that the potential, corrected by the case's DFT results, put about 0.3 eV or more under their route's top. Hops in which atoms pass from site to site in a ring round the cell were left out. Each relaxed hop was traced from end to end, in steps that move no atom by more than about 1 Å, so a short one may have no points but its ends and its top. No frequencies were calculated. Each energy is a single point on 25 k-points, with a search for lower electronic states, extrapolated from a smearing of 0.15 eV. There the program solves a few k-points and interpolates to the rest, and the search's trials take a coarser mesh. The other methods are such single points on r²SCAN's deciding structures, on 25 k-points, scaled to their own volume of Ru: PBEsol (480 eV, lengths × 0.9954) and RPBE (480 eV, lengths × 1.0116). Lengths, charges and moments are r²SCAN's. A route is a chain of hops that carries Te on without end, at least partly along the named direction, and its migration barrier is its highest point over that defect's lowest form. A guest and its vacancy or extra atom travel together, within about half the cell's width, so routes on which they part are left out. Each activation energy counts from the lowest state in its own cell, so where the interface binds the mover it can have a higher one than the crystal and still carry more. An activation energy adds the cost of forming that defect from the lowest state of Te in the same cell, with the host's atoms taken from or given to the perfect crystal.", "known_errors": "In random cases without a gap, a second search, twice as hard and on another potential, changed the easiest direction's value by 0.03 eV on average (2% of the mean value), and by over 0.1 eV in 4 of 32, and the other direction's by 0.02 eV on average (1% of the mean value), and by over 0.1 eV in 3 of 32. In tests, mostly of metals' grain boundaries, a new search in a cell of about twice the area changed the easiest direction's value by 0.15 eV on average (8% of the mean value), and by over 0.1 eV in 7 of 12, and the other direction's by 0.13 eV on average (6% of the mean value), and by over 0.1 eV in 3 of 11. One ordered boundary or interface at 0 K isn't a real one, which is more disordered and has many routes.", "lab_check": "This sort missed its lab check, of activation energies along wires' interfaces. Differences between liners or caps were off by 0.39 eV, or 128% of their measured size. Real liners and caps are often amorphous, and ours are crystals.", "clean_interface": {"method": "r²SCAN", "surface_cells_of_wire_and_partner": [16, 13], "angle_between_their_shortest_lattice_vectors_deg": 13.9, "wire_strain_percent": 0, "partner_principal_strains_percent": [0.3, 0.3], "wire_thickness_A": 12.9, "partner_thickness_A": 9.5, "wire_atoms_in_a_full_layer": 16, "wire_atoms_added_at_the_interface": 0, "wires_outer_layers": [{"atoms": 16, "spacing_from_the_partners_first_layer_A": 2.24}], "pairs_across_the_interface": {"Ru-N": {"shortest_A": 3.45}, "Ru-Ti": {"shortest_A": 2.41, "within_3.67_A": {"pairs_per_nm2": 53.3, "mean_A": 2.99}}}, "work_of_separation_J_m2": 5.19, "work_of_parting_one_layer_within_the_wire_J_m2": 4.95, "found_by": "learned potentials' searches over translations and the number of the wire's atoms, with the lowest forms relaxed in r²SCAN. The orientation and termination were chosen, and the interface was kept sharp."}, "in_the_perfect_crystal": [{"defect": "Te on a site", "searched": {"PET-MAD": {"starts": 5, "forms": 1}, "r²SCAN": {"forms": 1}}, "forms": [{"form": "A", "Te": {"neighbours_A": {"Ru": [2.71, 2.71, 2.71, 2.71, 2.71, 2.71, 2.77, 2.77, 2.77, 2.77, 2.77, 2.77]}, "next_atom_beyond_those_A": 3.79, "Voronoi_volume_A3": 14.5, "from_the_nearest_Ru_site_A": 0.0, "Bader_charge_e": 0.18}, "over_the_lowest_form_eV": {"r²SCAN": 0.0}}], "lowest_form_over_the_lowest_state_of_Te_here_eV": {"r²SCAN": 0.0, "PBEsol": 0.0, "RPBE": 0.0}}, {"defect": "Te in place of Ru, with one Ru vacancy", "searched": {"PET-MAD": {"starts": 40, "forms": 13, "paths": 34}, "r²SCAN": {"forms": 1, "paths": 2, "further_tops_looked_at": 3}}, "forms": [{"form": "A", "Te": {"neighbours_A": {"Ru": [2.64, 2.64, 2.67, 2.68, 2.77, 2.77, 2.78, 2.82, 2.82, 2.85, 2.85]}, "next_atom_beyond_those_A": 3.67, "Voronoi_volume_A3": 16.1, "from_the_nearest_Ru_site_A": 0.18, "Bader_charge_e": 0.15}, "emptiest_Ru_site_before_it_was_emptied": {"neighbours_A": {"Ru": [2.64, 2.64, 2.64, 2.64, 2.64, 2.64, 2.7, 2.7, 2.7, 2.7, 2.7, 2.7]}, "next_atom_beyond_those_A": 3.78, "Voronoi_volume_A3": 13.5}, "nearest_atom_to_that_site_now_A": 2.46, "Te_to_that_A": 2.46, "over_the_lowest_form_eV": {"r²SCAN": 0.0}}], "lowest_form_over_the_lowest_state_of_Te_here_eV": {"r²SCAN": 2.01, "PBEsol": 2.23, "RPBE": 1.89}, "main_hops": [{"hop": 1, "between_forms": ["A", "A"], "atoms_that_move_A": [["Te", 2.29]], "Te_at_the_top": {"neighbours_A": {"Ru": [2.48, 2.48, 2.48, 2.48]}, "next_atom_beyond_those_A": 3.02, "Voronoi_volume_A3": 17.9, "Bader_charge_e": 0.28}, "top_over_its_two_ends_eV": {"r²SCAN": [0.81, 0.81]}, "top_over_the_lowest_form_eV": {"r²SCAN": 0.81}}, {"hop": 2, "between_forms": ["A", "A"], "atoms_that_move_A": [["Ru", 2.79]], "Ru_at_the_top": {"neighbours_A": {"Ru": [2.39, 2.45, 2.62, 2.78, 2.78, 2.87, 2.87], "Te": [2.49]}, "next_atom_beyond_those_A": 3.47, "Voronoi_volume_A3": 17.1, "Bader_charge_e": 0.01}, "top_over_its_two_ends_eV": {"r²SCAN": [2.52, 2.52]}, "top_over_the_lowest_form_eV": {"r²SCAN": 2.52}}], "lowest_route_in_any_direction": {"hops_in_a_repeat": 5, "repeat_A": 2.7, "highest_hop": 2, "migration_barrier_eV": {"r²SCAN": 2.52, "PBEsol": 2.6, "RPBE": 2.32}}}, {"defect": "Te as an interstitial, or on a site beside an interstitial Ru atom", "not_calculated": "The learned potential put this defect's forms, and any routes that it found, over 1 eV above another's."}], "at_the_interface": [{"defect": "Te on a site", "searched": {"PET-MAD": {"starts": 28, "forms": 12}, "r²SCAN": {"forms": 5}}, "forms": [{"form": "A", "Te": {"height_A": -1.09, "neighbours_A": {"Ru": [2.69, 2.71, 2.72, 2.74, 2.76, 2.8, 2.8, 2.82, 2.9], "Ti": [2.78, 2.79, 3.06]}, "next_atom_beyond_those_A": 3.65, "Voronoi_volume_A3": 15.4, "from_the_nearest_Ru_site_A": 0.03, "Bader_charge_e": -0.33}, "over_the_lowest_form_eV": {"r²SCAN": 0.0}}], "lowest_form_over_the_lowest_state_of_Te_here_eV": {"r²SCAN": 0.0, "PBEsol": 0.0, "RPBE": 0.0}}, {"defect": "Te in place of Ru, with one Ru vacancy", "searched": {"PET-MAD": {"starts": 292, "forms": 265, "paths": 436}, "r²SCAN": {"forms": 19, "paths": 13, "further_tops_looked_at": 15}}, "forms": [{"form": "A", "Te": {"height_A": -1.12, "neighbours_A": {"Ru": [2.65, 2.65, 2.67, 2.7, 2.78, 2.86, 3.03, 3.04], "Ti": [2.66, 2.88]}, "next_atom_beyond_those_A": 3.34, "Voronoi_volume_A3": 16.9, "from_the_nearest_Ru_site_A": 0.27, "Bader_charge_e": -0.35}, "emptiest_Ru_site_before_it_was_emptied": {"height_A": -1.21, "neighbours_A": {"Ti": [2.41], "Ru": [2.59, 2.59, 2.63, 2.67, 2.67, 2.68, 2.68, 2.69, 2.75]}, "next_atom_beyond_those_A": 3.48, "Voronoi_volume_A3": 14.1}, "nearest_atom_to_that_site_now_A": 2.24, "Te_to_that_A": 2.4, "over_the_lowest_form_eV": {"r²SCAN": 0.0}}, {"form": "B", "Te": {"height_A": -1.13, "neighbours_A": {"Ti": [2.61, 3.04, 3.27], "Ru": [2.62, 2.68, 2.7, 2.74, 2.79, 2.84, 2.91, 2.96]}, "next_atom_beyond_those_A": 3.61, "Voronoi_volume_A3": 16.9, "from_the_nearest_Ru_site_A": 0.19, "Bader_charge_e": -0.31}, "emptiest_Ru_site_before_it_was_emptied": {"height_A": -1.21, "neighbours_A": {"Ti": [2.41], "Ru": [2.59, 2.59, 2.63, 2.67, 2.67, 2.68, 2.68, 2.69, 2.75]}, "next_atom_beyond_those_A": 3.48, "Voronoi_volume_A3": 14.1}, "nearest_atom_to_that_site_now_A": 2.24, "Te_to_that_A": 2.5, "over_the_lowest_form_eV": {"r²SCAN": 0.05}}, {"form": "C", "Te": {"height_A": -1.23, "neighbours_A": {"Ru": [2.54, 2.62, 2.69, 2.7, 2.72, 2.78, 2.94, 3.1], "Ti": [2.57]}, "next_atom_beyond_those_A": 3.27, "Voronoi_volume_A3": 16.6, "from_the_nearest_Ru_site_A": 0.23, "Bader_charge_e": -0.24}, "emptiest_Ru_site_before_it_was_emptied": {"height_A": -1.21, "neighbours_A": {"Ti": [2.41], "Ru": [2.59, 2.59, 2.63, 2.67, 2.67, 2.68, 2.68, 2.69, 2.75]}, "next_atom_beyond_those_A": 3.48, "Voronoi_volume_A3": 14.1}, "nearest_atom_to_that_site_now_A": 2.25, "Te_to_that_A": 2.5, "over_the_lowest_form_eV": {"r²SCAN": 0.07}}, {"form": "D", "Te": {"height_A": -1.15, "neighbours_A": {"Ti": [2.6, 3.15, 3.21], "Ru": [2.64, 2.71, 2.72, 2.73, 2.73, 2.75, 2.79, 2.86]}, "next_atom_beyond_those_A": 3.71, "Voronoi_volume_A3": 16.3, "from_the_nearest_Ru_site_A": 0.06, "Bader_charge_e": -0.29}, "emptiest_Ru_site_before_it_was_emptied": {"height_A": -1.1, "neighbours_A": {"Ti": [2.55, 2.86], "Ru": [2.64, 2.65, 2.65, 2.66, 2.67, 2.68, 2.73, 2.73, 2.79]}, "next_atom_beyond_those_A": 3.27, "Voronoi_volume_A3": 14.3}, "nearest_atom_to_that_site_now_A": 2.44, "Te_to_that_A": 2.76, "over_the_lowest_form_eV": {"r²SCAN": 0.75}}, {"form": "E", "Te": {"height_A": -1.11, "neighbours_A": {"Ru": [2.68, 2.69, 2.72, 2.74, 2.75, 2.78, 2.88, 2.95], "Ti": [2.74, 2.8, 3.11]}, "next_atom_beyond_those_A": 3.65, "Voronoi_volume_A3": 16.7, "from_the_nearest_Ru_site_A": 0.08, "Bader_charge_e": -0.38}, "emptiest_Ru_site_before_it_was_emptied": {"height_A": -1.08, "neighbours_A": {"Ru": [2.64, 2.65, 2.68, 2.68, 2.7, 2.7, 2.72, 2.74, 2.8], "Ti": [2.68, 2.7, 3.03]}, "next_atom_beyond_those_A": 3.63, "Voronoi_volume_A3": 14.2}, "nearest_atom_to_that_site_now_A": 2.62, "Te_to_that_A": 2.63, "over_the_lowest_form_eV": {"r²SCAN": 0.78}}, {"form": "F", "Te": {"height_A": -1.09, "neighbours_A": {"Ru": [2.68, 2.69, 2.73, 2.74, 2.78, 2.83, 2.85, 3.08], "Ti": [2.74, 2.84, 2.99]}, "next_atom_beyond_those_A": 3.64, "Voronoi_volume_A3": 17.0, "from_the_nearest_Ru_site_A": 0.15, "Bader_charge_e": -0.4}, "emptiest_Ru_site_before_it_was_emptied": {"height_A": -1.08, "neighbours_A": {"Ru": [2.64, 2.65, 2.68, 2.68, 2.7, 2.7, 2.72, 2.74, 2.8], "Ti": [2.68, 2.7, 3.03]}, "next_atom_beyond_those_A": 3.63, "Voronoi_volume_A3": 14.2}, "nearest_atom_to_that_site_now_A": 2.56, "Te_to_that_A": 2.56, "over_the_lowest_form_eV": {"r²SCAN": 0.83}}, {"form": "G", "Te": {"height_A": -1.12, "neighbours_A": {"Ti": [2.62, 3.08, 3.18], "Ru": [2.62, 2.71, 2.74, 2.76, 2.77, 2.78, 2.82, 2.99]}, "next_atom_beyond_those_A": 3.67, "Voronoi_volume_A3": 17.0, "from_the_nearest_Ru_site_A": 0.14, "Bader_charge_e": -0.33}, "emptiest_Ru_site_before_it_was_emptied": {"height_A": -1.08, "neighbours_A": {"Ru": [2.64, 2.65, 2.68, 2.68, 2.7, 2.7, 2.72, 2.74, 2.8], "Ti": [2.68, 2.7, 3.03]}, "next_atom_beyond_those_A": 3.63, "Voronoi_volume_A3": 14.2}, "nearest_atom_to_that_site_now_A": 2.62, "Te_to_that_A": 2.64, "over_the_lowest_form_eV": {"r²SCAN": 1.03}}], "lowest_form_over_the_lowest_state_of_Te_here_eV": {"r²SCAN": 1.18, "PBEsol": 1.33, "RPBE": 1.11}, "main_hops": [{"hop": 1, "between_forms": ["F", "E"], "atoms_that_move_A": [["Te", 2.49]], "Te_at_the_top": {"height_A": -1.04, "neighbours_A": {"Ru": [2.47, 2.53, 2.65, 2.91, 2.97], "Ti": [2.57, 2.99, 3.13]}, "next_atom_beyond_those_A": 3.4, "Voronoi_volume_A3": 18.9, "Bader_charge_e": -0.31}, "top_over_its_two_ends_eV": {"r²SCAN": [0.79, 0.84]}, "top_over_the_lowest_form_eV": {"r²SCAN": 1.62}}, {"hop": 2, "between_forms": ["F", "one that isn't listed"], "atoms_that_move_A": [["Ru", 2.46]], "Ru_at_the_top": {"height_A": -0.93, "neighbours_A": {"Ti": [2.51, 2.65], "Ru": [2.53, 2.54, 2.59]}, "next_atom_beyond_those_A": 2.95, "Voronoi_volume_A3": 17.2, "Bader_charge_e": -0.65}, "top_over_the_lowest_form_eV": {"r²SCAN": 2.38}}, {"hop": 3, "between_forms": ["one that isn't listed", "one that isn't listed"], "atoms_that_move_A": [["Ru", 2.9]], "Ru_at_the_top": {"height_A": -0.85, "neighbours_A": {"Ru": [2.46, 2.6], "Ti": [2.47, 2.53], "Te": [2.57]}, "next_atom_beyond_those_A": 3.05, "Voronoi_volume_A3": 17.8, "Bader_charge_e": -0.74}, "top_over_the_lowest_form_eV": {"r²SCAN": 2.38}}, {"hop": 4, "between_forms": ["E", "one that isn't listed"], "atoms_that_move_A": [["Ru", 2.62]], "Ru_at_the_top": {"height_A": -0.89, "neighbours_A": {"Ru": [2.5, 2.51, 2.56], "Ti": [2.54, 2.56]}, "next_atom_beyond_those_A": 2.83, "Voronoi_volume_A3": 17.6, "Bader_charge_e": -0.65}, "top_over_the_lowest_form_eV": {"r²SCAN": 2.41}}, {"hop": 5, "between_forms": ["D", "G"], "atoms_that_move_A": [["Ru", 2.62]], "Ru_at_the_top": {"height_A": -0.93, "neighbours_A": {"Ru": [2.52, 2.57], "Ti": [2.58, 2.61], "Te": [2.67]}, "next_atom_beyond_those_A": 3.05, "Voronoi_volume_A3": 18.2, "Bader_charge_e": -0.69}, "top_over_its_two_ends_eV": {"r²SCAN": [1.7, 1.42]}, "top_over_the_lowest_form_eV": {"r²SCAN": 2.45}}], "lowest_route_along_[2-1-10]": {"hops_in_a_repeat": 33, "repeat_A": {"[2-1-10]": 5.41, "[01-10]": 9.37}, "highest_hop": 5, "migration_barrier_eV": {"r²SCAN": 2.45, "PBEsol": 2.53, "RPBE": 2.27}}, "lowest_route_along_[01-10]": {"hops_in_a_repeat": 33, "repeat_A": {"[2-1-10]": 5.41, "[01-10]": 9.37}, "highest_hop": 5, "migration_barrier_eV": {"r²SCAN": 2.45, "PBEsol": 2.53, "RPBE": 2.27}}}, {"defect": "Te as an interstitial, or on a site beside an interstitial Ru atom", "not_calculated": "The learned potential put this defect's forms, and any routes that it found, over 1 eV above another's."}], "result": {"in the perfect crystal": {"carried_in_r²SCAN_by": "Te in place of Ru, with one Ru vacancy", "activation_energy_eV": {"r²SCAN": 4.53, "PBEsol": 4.83, "RPBE": 4.22}}, "along [2-1-10]": {"carried_in_r²SCAN_by": "Te in place of Ru, with one Ru vacancy", "activation_energy_eV": {"r²SCAN": 3.63, "PBEsol": 3.86, "RPBE": 3.38}}, "along [01-10]": {"carried_in_r²SCAN_by": "Te in place of Ru, with one Ru vacancy", "activation_energy_eV": {"r²SCAN": 3.63, "PBEsol": 3.86, "RPBE": 3.38}}, "segregation_energy_eV_negative_if_bound": {"r²SCAN": -1.02, "PBEsol": -1.1, "RPBE": -0.96}, "easiest_top_over_the_lowest_state_in_the_perfect_crystal_eV": {"r²SCAN": 2.62, "PBEsol": 2.76, "RPBE": 2.42}, "easiest_direction_less_the_perfect_crystal_eV": {"r²SCAN": -0.89, "PBEsol": -0.97, "RPBE": -0.84}, "agreement": "The methods agree on the sign. In r²SCAN, PBEsol and RPBE the activation energy is lower along the interface. They span 0.13 eV, or 13% of the largest.", "with_the_segregation_energy_counted": {"about": "That difference plus the segregation energy is the change in the activation energy of the flux of Te, while it's dilute and in equilibrium with the perfect crystal. A strongly bound one soon fills its sites, and then gains less.", "easiest_direction_less_the_perfect_crystal_eV": {"r²SCAN": -1.91, "PBEsol": -2.07, "RPBE": -1.8}, "agreement": "The methods agree on the sign. In r²SCAN, PBEsol and RPBE that flux has a lower activation energy along the interface. They span 0.27 eV, or 13% of the largest."}, "log10_rates": {"about": "The common logarithm of (kT/h) exp(−E/kT), per second, with that activation energy as E. The prefactor is assumed, and entropies and correlation are left out, so it may be off by a few powers of ten.", "at_100_C": {"easiest direction": {"r²SCAN": -36.1, "PBEsol": -39.2, "RPBE": -32.8, "spread": 6.4}, "perfect crystal": {"r²SCAN": -48.3, "PBEsol": -52.3, "RPBE": -44.1, "spread": 8.2}}, "at_400_C": {"easiest direction": {"r²SCAN": -14.0, "PBEsol": -15.8, "RPBE": -12.2, "spread": 3.6}, "perfect crystal": {"r²SCAN": -20.8, "PBEsol": -23.0, "RPBE": -18.4, "spread": 4.6}}}}, "structures": {"of": "Te in place of Ru, with one Ru vacancy, at the interface, relaxed in r²SCAN", "cell_A": [[10.8172, 0.0, 0.0], [-5.4086, 9.368, 0.0], [5.4086, -3.1227, 22.3658]], "interface_at_z_A": 11.18, "symbols": "N N N N N N N N N N N N N Ti Ti Ti Ti Ti Ti Ti Ti Ti Ti Ti Ti Ti Ru Ru Ru Ru Ru Ru Ru Ru Ru Ru Ru Ru Ru Ru Ru Ru Ti Ti Ti Ti Ti Ti Ti Ti Ti Ti Ti Ti Ti N N N N N N N N N N N N N Ti Ti Ti Ti Ti Ti Ti Ti Ti Ti Ti Ti Ti N N N N N N N N N N N N N Ti Ti Ti Ti Ti Ti Ti Ti Ti Ti Ti Ti Ti Ru Ru Ru Ru Ru Ru Ru Ru Ru Ru Ru Ru Ru Ru Ru Ru Ru Ru Ru Ru Ru Ru Ru Ru Ru Ru Ru Ru Ru Ru Ru Ru Ru Ru Ru Ru Ru Ru Ru Ru Ru Ru Ru Ru Ru Ru Ru Ru Ru Ru Ru Ru Ru Ru Ru Ru Ru Ru Ru Ru Ru Ru Ru Ru Ru Ru Ru Ru Ru Ru Ru Ru Ru Ru Ru Ru Ru Ru Te", "lowest_form_A": [[9.99, 3.34, 18.35], [12.06, 1.21, 18.32], [2.09, 4.08, 18.36], [14.12, -0.96, 18.36], [4.12, 1.94, 18.35], [5.0, 4.84, 18.37], [0.02, 6.22, 18.4], [6.19, -0.24, 18.4], [7.04, 2.65, 18.37], [7.91, 5.51, 18.37], [8.33, -2.35, 18.4], [9.15, 0.51, 18.36], [11.24, -1.65, 18.35], [8.7, 2.21, 19.55], [10.82, 0.04, 19.5], [11.66, 2.86, 19.5], [12.87, -2.19, 19.55], [2.87, 0.72, 19.5], [3.78, 3.61, 19.55], [9.57, 5.0, 19.54], [4.91, -1.5, 19.53], [5.77, 1.47, 19.54], [6.65, 4.33, 19.54], [1.76, 5.74, 19.53], [7.88, -0.61, 19.53], [4.61, 6.52, 19.54], [1.18, 5.91, 21.86], [5.34, -1.08, 21.86], [3.97, 1.2, 21.75], [2.53, 3.52, 21.76], [3.86, 5.81, 21.76], [8.02, -1.2, 21.86], [6.76, 1.18, 21.76], [5.32, 3.51, 21.74], [6.6, 5.89, 21.74], [10.68, -1.15, 21.75], [9.41, 1.17, 21.76], [8.02, 3.59, 21.74], [9.32, 6.0, 21.76], [13.42, -1.06, 21.76], [12.06, 1.21, 21.77], [10.7, 3.58, 21.75], [7.53, 7.24, 12.27], [9.52, 5.1, 12.28], [5.01, -1.38, 12.34], [0.74, 2.98, 12.32], [1.65, 5.83, 12.33], [7.89, -0.76, 12.38], [2.96, 0.84, 12.29], [3.73, 3.68, 12.3], [4.61, 6.48, 12.29], [10.86, -0.02, 12.15], [5.79, 1.53, 12.31], [6.64, 4.36, 12.31], [8.67, 2.21, 12.34], [-1.65, 6.76, 13.49], [0.39, 4.63, 13.49], [1.23, 7.47, 13.52], [2.46, 2.48, 13.45], [3.32, 5.35, 13.49], [9.59, -1.16, 13.44], [4.57, 0.28, 13.49], [5.38, 3.18, 13.48], [6.27, 6.05, 13.46], [12.48, -0.43, 13.4], [7.45, 0.97, 13.47], [8.3, 3.87, 13.48], [10.38, 1.69, 13.41], [7.91, 5.56, 14.68], [9.97, 3.4, 14.68], [-0.0, 6.28, 14.68], [12.04, 1.24, 14.62], [2.07, 4.13, 14.68], [2.91, 7.01, 14.69], [3.31, -0.93, 14.66], [4.13, 1.96, 14.68], [4.99, 4.85, 14.69], [11.23, -1.64, 14.64], [6.22, -0.21, 14.69], [7.04, 2.66, 14.69], [9.15, 0.51, 14.65], [9.56, 5.06, 15.93], [11.64, 2.9, 15.9], [1.66, 5.8, 15.94], [2.89, 0.75, 15.9], [3.73, 3.64, 15.92], [4.58, 6.52, 15.92], [4.98, -1.42, 15.94], [5.8, 1.47, 15.93], [6.65, 4.35, 15.92], [12.89, -2.14, 15.91], [7.9, -0.69, 15.93], [8.72, 2.17, 15.91], [10.81, 0.02, 15.88], [8.31, 3.84, 17.16], [10.39, 1.69, 17.15], [0.41, 4.57, 17.17], [12.48, -0.46, 17.15], [2.48, 2.42, 17.15], [3.33, 5.31, 17.17], [9.15, 6.73, 17.16], [4.56, 0.25, 17.17], [5.38, 3.15, 17.16], [6.25, 6.03, 17.16], [6.65, -1.91, 17.2], [7.47, 0.98, 17.16], [9.56, -1.18, 17.16], [10.69, 0.43, 1.6], [9.36, 2.76, 1.55], [8.01, 5.09, 1.52], [6.64, 7.44, 1.54], [2.59, 0.38, 1.58], [1.27, 2.76, 1.59], [-0.08, 5.09, 1.53], [-1.46, 7.41, 1.53], [5.28, 0.39, 1.53], [3.96, 2.74, 1.55], [2.62, 5.11, 1.54], [1.24, 7.44, 1.5], [7.98, 0.42, 1.54], [6.64, 2.75, 1.52], [5.3, 5.11, 1.52], [3.94, 7.46, 1.53], [9.34, -0.38, 3.65], [8.0, 1.96, 3.66], [6.65, 4.3, 3.64], [5.29, 6.64, 3.66], [1.24, -0.39, 3.67], [-0.11, 1.97, 3.68], [-1.45, 4.31, 3.65], [-2.81, 6.63, 3.64], [3.95, -0.4, 3.65], [2.61, 1.95, 3.69], [1.26, 4.31, 3.66], [-0.1, 6.64, 3.64], [6.64, -0.39, 3.64], [5.3, 1.95, 3.66], [3.95, 4.3, 3.66], [2.59, 6.64, 3.65], [8.0, 0.38, 5.81], [6.65, 2.73, 5.81], [5.31, 5.06, 5.83], [3.94, 7.39, 5.79], [10.71, 0.39, 5.79], [9.37, 2.74, 5.8], [8.0, 5.07, 5.82], [6.64, 7.4, 5.81], [2.6, 0.37, 5.8], [1.24, 2.71, 5.82], [-0.11, 5.07, 5.82], [-1.47, 7.4, 5.82], [5.3, 0.38, 5.81], [3.97, 2.71, 5.83], [2.61, 5.07, 5.83], [1.25, 7.4, 5.8], [9.4, -0.44, 7.85], [8.04, 1.97, 7.89], [6.65, 4.26, 7.95], [5.27, 6.61, 7.95], [12.02, -0.4, 7.89], [10.72, 1.9, 7.92], [9.35, 4.29, 7.93], [7.98, 6.62, 7.92], [3.96, -0.43, 7.9], [2.62, 1.9, 7.91], [1.25, 4.25, 7.92], [-0.11, 6.62, 7.92], [6.66, -0.42, 7.9], [5.34, 1.91, 7.95], [3.96, 4.24, 7.94], [2.59, 6.6, 7.95], [6.67, 2.74, 10.14], [5.28, 5.01, 10.1], [3.88, 7.35, 10.11], [9.51, 2.86, 10.13], [7.97, 5.11, 10.09], [6.54, 7.45, 10.05], [2.59, 0.28, 9.98], [1.3, 2.62, 10.0], [-0.03, 5.1, 10.04], [-1.46, 7.36, 10.06], [5.26, 0.28, 10.11], [4.0, 2.59, 10.09], [2.58, 4.97, 10.08], [1.2, 7.32, 10.07], [8.29, 0.48, 10.07]], "top_of_the_easiest_route_A": [[9.99, 3.34, 18.35], [12.06, 1.21, 18.32], [2.09, 4.08, 18.36], [14.12, -0.96, 18.36], [4.12, 1.94, 18.35], [5.0, 4.84, 18.37], [0.02, 6.22, 18.4], [6.19, -0.24, 18.4], [7.04, 2.65, 18.37], [7.91, 5.51, 18.37], [8.33, -2.35, 18.4], [9.15, 0.51, 18.36], [11.24, -1.65, 18.35], [8.7, 2.21, 19.55], [10.82, 0.04, 19.5], [11.66, 2.86, 19.5], [12.87, -2.19, 19.55], [2.87, 0.72, 19.5], [3.78, 3.61, 19.55], [9.57, 5.0, 19.54], [4.91, -1.5, 19.53], [5.77, 1.47, 19.54], [6.65, 4.33, 19.54], [1.76, 5.74, 19.53], [7.88, -0.61, 19.53], [4.61, 6.52, 19.54], [1.18, 5.91, 21.86], [5.34, -1.08, 21.86], [3.97, 1.2, 21.75], [2.53, 3.52, 21.76], [3.86, 5.81, 21.76], [8.02, -1.2, 21.86], [6.76, 1.18, 21.76], [5.32, 3.51, 21.74], [6.6, 5.89, 21.74], [10.68, -1.15, 21.75], [9.41, 1.17, 21.76], [8.02, 3.59, 21.74], [9.32, 6.0, 21.76], [13.42, -1.06, 21.76], [12.06, 1.21, 21.77], [10.7, 3.58, 21.75], [7.52, 7.18, 12.3], [9.52, 5.07, 12.32], [5.02, -1.44, 12.33], [0.74, 2.88, 12.35], [1.63, 5.79, 12.34], [7.89, -0.7, 12.2], [2.98, 0.78, 12.31], [3.71, 3.65, 12.29], [4.58, 6.46, 12.29], [10.85, -0.12, 12.32], [5.79, 1.48, 12.34], [6.63, 4.32, 12.24], [8.67, 2.09, 12.42], [-1.64, 6.72, 13.49], [0.39, 4.57, 13.49], [1.26, 7.47, 13.48], [2.46, 2.43, 13.46], [3.31, 5.31, 13.48], [9.56, -1.22, 13.46], [4.58, 0.24, 13.5], [5.38, 3.15, 13.46], [6.26, 5.99, 13.44], [12.53, -0.49, 13.45], [7.45, 0.94, 13.51], [8.29, 3.82, 13.47], [10.39, 1.63, 13.47], [7.9, 5.51, 14.67], [9.98, 3.36, 14.7], [0.0, 6.24, 14.69], [12.06, 1.18, 14.65], [2.07, 4.09, 14.67], [2.91, 6.99, 14.66], [3.34, -0.96, 14.67], [4.14, 1.93, 14.68], [4.98, 4.82, 14.66], [11.25, -1.7, 14.68], [6.24, -0.24, 14.68], [7.04, 2.65, 14.69], [9.14, 0.46, 14.67], [9.56, 5.04, 15.92], [11.64, 2.88, 15.91], [1.66, 5.78, 15.93], [2.91, 0.72, 15.91], [3.74, 3.62, 15.91], [4.58, 6.5, 15.92], [4.99, -1.44, 15.94], [5.8, 1.45, 15.93], [6.64, 4.33, 15.92], [12.9, -2.17, 15.91], [7.89, -0.72, 15.94], [8.72, 2.16, 15.92], [10.81, -0.01, 15.9], [8.32, 3.83, 17.16], [10.39, 1.68, 17.16], [0.42, 4.57, 17.17], [12.48, -0.48, 17.16], [2.48, 2.42, 17.16], [3.33, 5.3, 17.16], [9.15, 6.72, 17.16], [4.57, 0.24, 17.17], [5.38, 3.14, 17.16], [6.25, 6.02, 17.16], [6.65, -1.92, 17.2], [7.47, 0.97, 17.17], [9.56, -1.19, 17.17], [10.68, 0.45, 1.58], [9.36, 2.79, 1.55], [8.01, 5.11, 1.52], [6.64, 7.46, 1.55], [2.59, 0.4, 1.58], [1.27, 2.79, 1.58], [-0.08, 5.11, 1.53], [-1.46, 7.43, 1.53], [5.28, 0.41, 1.52], [3.95, 2.77, 1.55], [2.61, 5.14, 1.53], [1.24, 7.46, 1.51], [7.97, 0.44, 1.53], [6.64, 2.77, 1.52], [5.3, 5.13, 1.52], [3.93, 7.48, 1.53], [9.33, -0.34, 3.64], [8.0, 2.0, 3.64], [6.64, 4.34, 3.63], [5.28, 6.68, 3.65], [1.23, -0.35, 3.67], [-0.11, 2.01, 3.67], [-1.46, 4.36, 3.64], [-2.82, 6.68, 3.64], [3.95, -0.36, 3.65], [2.61, 1.99, 3.67], [1.26, 4.36, 3.66], [-0.1, 6.68, 3.64], [6.64, -0.35, 3.65], [5.3, 1.98, 3.65], [3.95, 4.34, 3.66], [2.59, 6.69, 3.66], [7.99, 0.44, 5.79], [6.65, 2.79, 5.79], [5.31, 5.12, 5.82], [3.94, 7.47, 5.81], [10.69, 0.44, 5.78], [9.36, 2.8, 5.77], [7.98, 5.13, 5.8], [6.64, 7.46, 5.81], [2.59, 0.43, 5.79], [1.26, 2.8, 5.78], [-0.1, 5.14, 5.8], [-1.48, 7.46, 5.81], [5.29, 0.43, 5.82], [3.97, 2.78, 5.81], [2.6, 5.12, 5.83], [1.24, 7.48, 5.82], [9.31, -0.32, 7.88], [8.0, 2.01, 7.82], [6.64, 4.31, 7.95], [5.29, 6.69, 7.91], [12.01, -0.33, 7.87], [10.74, 2.02, 7.84], [9.34, 4.39, 7.89], [7.97, 6.68, 7.92], [3.91, -0.36, 7.92], [2.62, 1.99, 7.87], [1.25, 4.35, 7.94], [-0.13, 6.7, 7.92], [6.67, -0.3, 7.96], [5.36, 1.98, 7.92], [3.97, 4.33, 7.93], [2.6, 6.68, 7.94], [7.3, 1.61, 10.25], [5.25, 5.17, 10.08], [3.91, 7.49, 10.06], [10.56, 0.5, 10.04], [7.92, 5.19, 10.13], [6.54, 7.52, 10.06], [2.49, 0.41, 9.96], [1.51, 2.82, 10.07], [0.05, 5.31, 10.14], [-1.53, 7.44, 10.06], [5.16, 0.3, 10.12], [4.07, 2.69, 10.06], [2.63, 5.14, 10.05], [1.29, 7.51, 10.06], [9.57, 3.0, 10.09]]}, "run_times": ["search for forms and paths on the learned potential PET-MAD, 19 runs (95 to 187 atoms): 2 to 3,643 s each on 8 vCPUs (AMD EPYC, Intel Xeon).", "search for forms and paths on the learned potential PET-MAD, 2 runs (186 to 188 atoms): 1,939 to 7,164 s each on 16 vCPUs (Intel Xeon).", "force constants on the learned potential PET-MAD, from which DFT's optimiser starts, 13 runs (186 to 187 atoms): 57 to 314 s each on 8 vCPUs (AMD EPYC, Intel Xeon).", "r²SCAN relaxations of forms, paths and saddles in the DFT code, 19 runs (186 to 187 atoms): 14 to 131 s each on one H100.", "r²SCAN single point, with a search for lower electronic states, in the DFT code, 13 runs (186 to 187 atoms): 77 to 114 s each on one H100.", "PBEsol stresses of the perfect crystal, for its lattice, in the DFT code (2 atoms): 13 s on 16 vCPUs (AMD EPYC).", "PBEsol single point, with a search for lower electronic states, in the DFT code, 5 runs (186 to 187 atoms): 42 to 48 s each on one H100.", "RPBE stresses of the perfect crystal, for its lattice, in the DFT code (2 atoms): 13 s on 16 vCPUs (AMD EPYC).", "RPBE single point, with a search for lower electronic states, in the DFT code, 5 runs (186 to 187 atoms): 46 to 58 s each on one H100.", "r²SCAN single point, with a search for lower electronic states, in the DFT code (187 atoms): 119 s on one H200.", "PBEsol single point, with a search for lower electronic states, in the DFT code (187 atoms): 71 s on one H200.", "RPBE single point, with a search for lower electronic states, in the DFT code (187 atoms): 74 s on one H200.", "r²SCAN relaxations of forms, paths and saddles in the DFT code, 5 runs (95 to 96 atoms): 277 to 738 s each on 8 vCPUs (AMD EPYC 9755).", "r²SCAN single point, with a search for lower electronic states, in the DFT code, 5 runs (95 to 96 atoms): 584 to 1,467 s each on 8 vCPUs (AMD EPYC, AMD EPYC 9755).", "PBEsol single point, with a search for lower electronic states, in the DFT code, 4 runs (95 to 96 atoms): 355 to 783 s each on 8 vCPUs (AMD EPYC, AMD EPYC 9755).", "RPBE single point, with a search for lower electronic states, in the DFT code, 4 runs (95 to 96 atoms): 338 to 881 s each on 8 vCPUs (AMD EPYC, AMD EPYC 9755)."]}